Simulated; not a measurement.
{"formula": "CuCd2GaSe4", "space_group": "I-42m", "property": "Seebeck coefficient against doping and temperature", "of": {"carriers": "electrons"}, "method": {"name": "Boltzmann equation at a constant relaxation time, on HSE06's bands with spin–orbit coupling, as our own script fitted them to its levels and r²SCAN's", "program": "The DFT code and BoltzTraP2 26.3.1", "known_error": "In our tests on 16 doped crystals with gaps under 1 eV in r²SCAN, it missed 66 measured coefficients by 20 μV/K in the median, and nine in ten by under 70."}, "notes": ["BoltzTraP2 interpolated the bands from 110 k-points that symmetry leaves distinct, and misses further points near the edges by about 5 meV.", "Each mass is that of one parabolic band with as many electrons and the same conductivity or Seebeck coefficient.", "The values without an axis are for grains of all orientations side by side.", "While one sign of carrier conducts, the coefficient depends on how the relaxation time changes with energy, and not on its length. The second set of values has scattering in proportion to the density of states, which in doped crystals missed measurements by more, nearly always falling short, and sometimes had the wrong sign.", "The highest power factor is sought among the dopings of 10¹⁷ to 10²¹ per cm³ that give the coefficient the carriers' own sign, and leave the Fermi level within 0.5 eV of the gap.", "Doping only moves the Fermi level in the static crystal's bands, which is crude at 10²¹ per cm³. Phonon drag and polarons are left out, and whether the crystal can be so doped or so heated isn't calculated.", "The remaining notes are on the crystal's structure and ground state.", "r²SCAN+rVV10 puts Cu's and Ag's filled d levels too high, so such a compound's gap is typically 0.6 to 1.1 eV too narrow, and can close."], "caution": "Some of these results are doubtful; see the notes after them.", "structure": {"cell": {"a": 5.802, "c": 11.782}, "sites": [["Cu", "2a", 0, 0, 0], ["Cd", "4d", 0, 0.5, 0.25], ["Ga", "2b", 0, 0, 0.5], ["Se", "8i", 0.2499, 0.2499, 0.3895]], "relaxed_in": "r²SCAN+rVV10", "starting_structure": "a calculated one from the Materials Project"}, "values": {"net_doping_per_cm3": [1e+18, 1e+19, 1e+20, 1e+21], "seebeck_coefficient_microvolt_per_K": {"300 K": [-220, -75, null, null], "600 K": [-310, -136, -42, null], "900 K": [-366, -183, -63, null]}, "seebeck_coefficient_with_scattering_by_density_of_states_microvolt_per_K": {"300 K": [-170, -42, null, null], "600 K": [-253, -86, -8, null], "900 K": [-304, -124, -15, null]}, "seebeck_coefficient_by_axis_microvolt_per_K": {"a": {"300 K": [-220, -75, null, null], "600 K": [-310, -136, -42, null], "900 K": [-366, -182, -63, null]}, "c": {"300 K": [-220, -75, null, null], "600 K": [-310, -136, -43, null], "900 K": [-367, -183, -64, null]}}, "conductivity_over_relaxation_time_1e18_per_ohm_m_s": {"300 K": [0.23, 2.1, null, null], "600 K": [0.21, 2.0, 13, null], "900 K": [0.2, 1.8, 13, null]}, "conductivity_over_relaxation_time_by_axis_1e18_per_ohm_m_s": {"a": {"300 K": [0.24, 2.1, null, null], "600 K": [0.22, 2.0, 14, null], "900 K": [0.2, 1.9, 13, null]}, "c": {"300 K": [0.22, 2.0, null, null], "600 K": [0.2, 1.9, 13, null], "900 K": [0.19, 1.8, 13, null]}}, "undoped_seebeck_coefficient_microvolt_per_K": {"900 K": -547}, "undoped_seebeck_coefficient_with_scattering_by_density_of_states_microvolt_per_K": {"900 K": -698}, "undoped_seebeck_coefficient_by_axis_microvolt_per_K": {"a": {"900 K": -561}, "c": {"900 K": -518}}, "undoped_conductivity_over_relaxation_time_1e18_per_ohm_m_s": {"900 K": 0.0021}, "undoped_conductivity_over_relaxation_time_by_axis_1e18_per_ohm_m_s": {"a": {"900 K": 0.0021}, "c": {"900 K": 0.0021}}, "undoped_carriers_of_each_sign_per_cm3": {"900 K": 9500000000000000.0}, "fermi_level_above_the_conduction_band_bottom_eV": {"300 K": [0.01, 0.13, null, null], "600 K": [-0.05, 0.11, 0.49, null], "900 K": [-0.13, 0.08, 0.48, null]}, "conductivity_mass_in_electron_masses": {"300 K": [0.12, 0.14, null, null], "600 K": [0.13, 0.14, 0.21, null], "900 K": [0.14, 0.15, 0.21, null]}, "seebeck_mass_in_electron_masses": {"300 K": [0.11, 0.12, null, null], "600 K": [0.12, 0.12, 0.15, null], "900 K": [0.12, 0.13, 0.15, null]}, "highest_power_factor_over_relaxation_time_1e10_W_per_m_K2_s": {"300 K": 1.3, "600 K": 3.6, "900 K": 6.5}, "doping_at_that_power_factor_per_cm3": {"300 K": 3e+18, "600 K": 1e+19, "900 K": 2e+19}, "seebeck_coefficient_at_that_power_factor_microvolt_per_K": {"300 K": -135, "600 K": -136, "900 K": -137}, "gap_of_these_bands_eV": 1.29}, "ground_state": {"method": "r²SCAN+rVV10", "program": "dft", "energy_above_hull_meV_per_atom": 21, "magnetic_order": "none"}, "notes_on_the_results": {"notes": ["The bands are r²SCAN's, corrected by a fit to HSE06's own levels at 47 k-points. Near the edges the fit misses a point that is left out of it by about 9 meV, on average.", "The bands have a gap of 1.29 eV, against a gap of 0.56 eV in r²SCAN with spin–orbit coupling.", "Within 0.3 eV of their bottom, the conduction bands have minima at Γ (one valley). Near the valence band's top the fit misses one of HSE06's own levels by 69 meV.", "The undoped values hang on the gap, and the coefficient above all on the assumption that electrons and holes have the same relaxation time. At 900 K they hold only for a perfect crystal, since a real one's defects can outnumber so few carriers. At 300 and 600 K the gap is too wide for the sums to give them.", "A null Seebeck coefficient at one doping is where the Fermi level would lie over 0.5 eV beyond the gap, which wasn't calculated."]}, "run_times": {"this_property": ["r²SCAN single point, 2 runs (8 atoms): 9 s (75 k-points) and 17 s (200 k-points) on 4 vCPUs (AMD EPYC).", "r²SCAN single point with band energies, 2 runs (8 atoms, 147 k-points): 14 s (bands at 3 k-points) and 30 s (bands at 70 k-points) on 4 vCPUs (AMD EPYC).", "r²SCAN+SOC single point with band energies, 6 runs (8 atoms, 5×5×5 k-mesh): from 12 s (bands at 5 k-points) to 27 s (bands at 60 k-points) on 16 vCPUs (AMD EPYC), summing to 2.1 min.", "r²SCAN+SOC single point with band energies (8 atoms, 5×5×5 k-mesh, bands at 2 k-points): 36 s on 4 vCPUs (AMD EPYC).", "Gaussian-process model of a hybrid's correction to the bands, 4 runs: 1 to 2 s each on 4 vCPUs (AMD EPYC), summing to 5 s.", "HSE06+SOC single point with band energies, 3 runs (8 atoms, 16 k-points, light settings): from 2.7 min (bands at 12 k-points) to 4.2 min (bands at 18 k-points) on 16 vCPUs (AMD EPYC), summing to 10 min.", "BoltzTraP2, band interpolation and Boltzmann transport (8 atoms, 10 bands, 110 irreducible k-points): 8 s on 4 vCPUs (AMD EPYC).", "BoltzTraP2, band interpolation and search for valleys (8 atoms, 10 bands, 110 irreducible k-points): 8 s on 4 vCPUs (AMD EPYC).", "Together these used 3.4 vCPU-hours."]}}